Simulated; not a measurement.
{"formula": "MnSe", "space_group": "F-43m", "property": "infrared spectrum", "method": {"name": "r²SCAN, from the harmonic vibrations at Γ and the Born charges, with those charges from Berry phases, and with the electronic permittivity in HSE06", "program": "dft", "known_error": "In our tests of r²SCAN on 200 measured infrared and Raman lines of 41 crystals, half of the frequencies were within 1.6% and nine in ten within 7%, soft ones worst, but no intensity was compared with a measurement; none of those tests was on a magnet."}, "notes": ["In our tests HSE06's electronic permittivity was 5% below the measured one in MnO, and 7 to 25% below PBEsol+U's in four oxides.", "By symmetry, the optical modes are T2, seen in both Raman and infrared spectra.", "The magnetic order has less symmetry than the atoms, and the modes are averaged over its domains, so any splitting that it causes is left out.", "The lines are at their harmonic, transverse frequencies. Stability away from Γ wasn't calculated. Intensities are areas, averaged over directions and for a mole of the formula as it's written. A relative one has the largest as 100. Only the main shares of the kinetic energy are given.", "The remaining notes are on the crystal's structure and ground state.", "r²SCAN can choose the wrong magnetic order, or give one to a crystal that really has none."], "caution": "The crystal's structure or ground state is in some doubt; see the notes after the results.", "values": {"infrared_active_lines": 1, "strongest_line_cm-1": 215, "its_intensity_km_per_mol": 332, "total_intensity_km_per_mol": 332, "highest_polar_longitudinal_frequency_cm-1": 259, "lines": [{"frequency_cm-1": 215, "symmetry": "T2", "relative_intensity": 100, "raman_active": true, "kinetic_energy": "Mn 59%, Se 41%"}]}, "structure": {"cell": {"a": 5.841}, "sites": [["Mn", "4a", 0, 0, 0], ["Se", "4c", 0.25, 0.25, 0.25]], "relaxed_in": "r²SCAN", "starting_structure": "a measured one from the Crystallography Open Database"}, "ground_state": {"method": "r²SCAN", "program": "dft", "energy_above_hull_meV_per_atom": 0, "magnetic_order": "antiferromagnetic"}, "notes_on_the_results": {"notes": ["The Born charges, as means over directions and each element's atoms, are 1.92 for Mn and −1.92 for Se. A flat surface's strongest phonon polariton, at which the permittivity is −1, lies at 252 cm⁻¹.", "The remaining notes are on the crystal's structure and ground state.", "In its magnetic order, a distortion strains the crystal by up to 0.4%, which is averaged out in the structure that is given.", "Without a U, the gap in r²SCAN of a compound with moments on an open d shell can be several times too narrow."]}, "run_times": {"this_property": ["r²SCAN finite-difference Γ-point phonons with their ground state (8 atoms, 75 k-points, spin-polarised): 45 s on 16 vCPUs (AMD EPYC).", "r²SCAN single point with Berry-phase polarisation, 2 runs (8 atoms, 5×5×5 k-mesh, spin-polarised): 13 to 33 s each on 4 vCPUs (AMD EPYC).", "r²SCAN single point with Berry-phase polarisation, 3 runs (8 atoms, 5×5×5 k-mesh, spin-polarised): 15 to 19 s each on 16 vCPUs (AMD EPYC), summing to 49 s.", "HSE06 single point (8 atoms, 3×3×3 k-mesh, spin-polarised): 22 s on 16 vCPUs (AMD EPYC).", "HSE06 DFPT permittivity and Born charges with their ground state (8 atoms, 3×3×3 k-mesh, further k-points of its own for the field's response, spin-polarised): 2.2 min on 32 vCPUs (AMD EPYC).", "Together these used 1.7 vCPU-hours."]}}